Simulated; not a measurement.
{"formula": "Ca3Tm2UN6", "space_group": "C2/m", "property": "effective masses", "method": {"name": "r²SCAN without spin–orbit coupling or phonons, as the bare bands' conductivity masses, averaged over each edge's carriers at 300 K", "program": "Our DFT code and BoltzTraP2 26.3.1"}, "notes": ["A carrier's mass is the harmonic mean over directions.", "The distance to the next band is the least at one k-point, among the states within 0.1 eV of the edge.", "Real 4f levels, which are left out, can lie within the gap, and then take the place of a band edge.", "In reality an actinide's 5f bands are much changed by spin–orbit coupling and by correlation, which are left out, so the figures for any edge that is made of them are only a rough guide.", "Coordinates of k are in the reciprocal axes of the conventional cell.", "The remaining notes are on the crystal's structure and ground state.", "Tm is calculated as trivalent, with its 4f electrons held in the core, so their moment and levels are left out. Its PAW file is pslibrary's, regenerated with an added f projector that was set by agreement with VASP.", "Tm's empty 4f level may really lie below the conduction band, and narrow the gap.", "In our tests against measurement, r²SCAN bound U₂N₃ too strongly, by 0.12 to 0.15 eV per atom, though it had UN's formation energy right.", "The gap in r²SCAN is typically 20 to 30% too narrow, by our tests.", "With spin–orbit coupling a gap in r²SCAN is usually too narrow, so it needn't be nearer the real one than the gap without.", "The ground state's values with spin–orbit coupling are our DFT code's without it, plus the changes that VASP finds in r²SCAN, since our DFT code can't add it with our PAW files that hold 4f electrons in the core."], "caution": "Some of these results are doubtful; see the notes after them.", "structure": {"cell": {"a": 5.931, "b": 10.278, "c": 5.994, "beta": 109.27}, "sites": [["Ca", "2a", 0, 0, 0], ["Ca", "4g", 0, 0.3318, 0], ["Tm", "4h", 0, 0.1667, 0.5], ["U", "2d", 0, 0.5, 0.5], ["N", "4i", 0.2596, 0, 0.7143], ["N", "8j", 0.23, 0.3428, 0.7188]], "relaxed_in": "r²SCAN", "starting_structure": "a calculated one from the Alexandria database"}, "values": {"electron_mass_mₑ": 4.3, "electron_masses_by_direction_mₑ": {"normal to the ab plane": 3.3, "along b": 3.8, "along a": 7.8}, "electron_density_of_states_mass_mₑ": 6.5, "effective_density_of_conduction_states_at_300_K_per_cm3": 4.1e+20, "conduction_bottom_at": "near k = (0.69, 0, −0.37)", "distance_to_the_next_conduction_band_eV": 0.34, "hole_mass_mₑ": 4.2, "hole_masses_by_direction_mₑ": {"at 9° from a": 3.3, "at 9° from the normal to the ab plane": 4.0, "along b": 6.1}, "hole_density_of_states_mass_mₑ": 10, "effective_density_of_valence_states_at_300_K_per_cm3": 8.5e+20, "valence_top_at": "zone-boundary point k = (0.5, 0.5, −0.5)", "distance_to_the_next_valence_band_eV": 0.01}, "ground_state": {"method": "r²SCAN", "program": "our DFT code", "energy_above_hull_meV_per_atom": 0, "magnetic_order_without_4f_moments": "none"}, "notes_on_the_results": {"notes": ["HSE06 puts the conduction bottom at zone-boundary point k = (0, 1, 0), so the electrons' masses may differ from these.", "HSE06 puts the valence top near k = (0.3, 0, −0.37), so the holes' masses may differ from these.", "The remaining notes are on the crystal's structure and ground state.", "The ground state's band edges weren't searched for again with spin–orbit coupling, so its gap with that may be too wide."], "on_the_method": {"known_error": "We have no test on bands as narrow as its electrons' and holes', whose masses depend strongly on the functional, and whose real carriers often hop as small polarons."}}, "run_times": {"this_property": ["Our DFT code, r²SCAN single point with band energies, 5 runs (12 atoms, 4×4×4 k-mesh): from 5 s (bands at 262 k-points) to 17 s (bands at 303 k-points) on 16 vCPUs, summing to 58 s.", "Our DFT code, r²SCAN single point with band energies (12 atoms, 4×4×4 k-mesh, bands at 2 k-points): 13 s on 4 vCPUs (Intel Xeon).", "BoltzTraP2, band interpolation and Boltzmann transport (12 atoms, 8 bands, 619 irreducible k-points): 9 s on 4 vCPUs (Intel Xeon).", "Together these used 17 vCPU-minutes."]}}